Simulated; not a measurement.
{"formula": "Ta3CSe3", "space_group": "R-3", "property": "Bader charges", "method": {"name": "r²SCAN+rVV10, with Bader's analysis of the density", "program": "our DFT code", "known_error": "In our tests on over 100 crystals, our DFT code's and VASP's mean charges of an element differed by 0.01 e in the median, and by about 0.3 e at most, in perchlorates, where our DFT code's match a calculation with all the electrons."}, "notes": ["A Bader charge is not an oxidation state: in a salt it's usually smaller, and in an alloy it also counts how the atoms share the space.", "Our own script averages the atoms' charges, and gives any maximum of the density on a bond between two like atoms of a non-metal or metalloid to those atoms.", "Electrons between the atoms, as in an electride, count as an atom's unless the density has a maximum there.", "The values leave out spin–orbit coupling."], "values": {"mean_charges_e": {"Ta": 1.47, "C": -2.1, "Se": -0.77}, "mean_basin_volumes_Å3": {"Ta": 14.0, "C": 12.1, "Se": 24.9}}, "structure": {"cell": {"a": 5.713, "c": 27.359}, "sites": [["Ta", "18f", -0.0001, 0.3512, 0.0444], ["C", "6c", 0, 0, 0.3334], ["Se", "18f", -0.0002, 0.3298, 0.8923]], "relaxed_in": "r²SCAN+rVV10", "starting_structure": "a calculated one from the Alexandria database"}, "ground_state": {"method": "r²SCAN+rVV10", "program": "our DFT code", "energy_above_hull_meV_per_atom": 82, "magnetic_order": "none"}, "run_times": {"this_property": ["Our DFT code, r²SCAN+rVV10 single point with Bader charges (14 atoms, 392 k-points): 29 s on 16 vCPUs (Intel Xeon)."]}}